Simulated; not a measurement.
{"formula": "MoO3", "space_group": "P2_1/m", "property": "infrared spectrum", "method": {"name": "r²SCAN+rVV10, from the harmonic vibrations at Γ and the Born charges, with the response to a field in r²SCAN", "program": "dft", "known_error": "In our tests of r²SCAN on 200 measured infrared and Raman lines of 41 crystals, half of the frequencies were within 1.6% and nine in ten within 7%, soft ones worst, but no intensity was compared with a measurement."}, "notes": ["By symmetry, the optical modes are 8Ag + 4Bg, seen in Raman spectra alone; and 3Au + 6Bu, seen in infrared spectra alone.", "The lines are at their harmonic, transverse frequencies. Stability away from Γ wasn't calculated. Only some are described one by one, mostly the strongest. Intensities are areas, averaged over directions and for a mole of the formula as it's written. A relative one has the largest as 100, and is null where symmetry forbids the line. Brackets give the direction of the field that is absorbed. Only the main shares of the kinetic energy are given. A line with no motion named may still stretch bonds.", "The remaining notes are on the crystal's structure and ground state.", "The gap in r²SCAN+rVV10 is typically 20 to 30% too narrow, by our tests."], "caution": "Some of these results are doubtful; see the notes after them.", "values": {"infrared_active_lines": 9, "strongest_line_cm-1": 534, "its_intensity_km_per_mol": 1801, "total_intensity_km_per_mol": 5653, "highest_polar_longitudinal_frequency_cm-1": 1061, "lines": [{"frequency_cm-1": 99, "symmetry": "Ag", "relative_intensity": null, "raman_active": true, "kinetic_energy": "Mo 77%, O 23%"}, {"frequency_cm-1": 194, "symmetry": "Au (∥ b)", "relative_intensity": 4, "raman_active": false, "kinetic_energy": "O 100%"}, {"frequency_cm-1": 253, "symmetry": "Au (∥ b)", "relative_intensity": 53, "raman_active": false, "kinetic_energy": "O 71%, Mo 29%"}, {"frequency_cm-1": 331, "symmetry": "Bu (⊥ b)", "relative_intensity": 11, "raman_active": false, "kinetic_energy": "O 85%, Mo 15%"}, {"frequency_cm-1": 357, "symmetry": "Bu (⊥ b)", "relative_intensity": 5, "raman_active": false, "kinetic_energy": "O 91%"}, {"frequency_cm-1": 425, "symmetry": "Bu (⊥ b)", "relative_intensity": 21, "raman_active": false, "kinetic_energy": "O 82%, Mo 18%"}, {"frequency_cm-1": 534, "symmetry": "Au (∥ b)", "relative_intensity": 100, "raman_active": false, "kinetic_energy": "O 96%", "motion": "stretches Mo–O"}, {"frequency_cm-1": 780, "symmetry": "Bu (⊥ b)", "relative_intensity": 96, "raman_active": false, "kinetic_energy": "O 90%", "motion": "stretches Mo–O"}, {"frequency_cm-1": 1003, "symmetry": "Bu (⊥ b)", "relative_intensity": 24, "raman_active": false, "kinetic_energy": "O 88%", "motion": "stretches Mo–O"}, {"frequency_cm-1": 1047, "symmetry": "Ag", "relative_intensity": null, "raman_active": true, "kinetic_energy": "O 85%", "motion": "stretches Mo–O"}], "all_absorbing_lines_cm-1": [194, 234, 253, 331, 357, 425, 534, 780, 1003], "their_relative_intensities": [4, 0, 53, 11, 5, 21, 100, 96, 24]}, "structure": {"cell": {"a": 3.906, "b": 3.677, "c": 7.077, "beta": 103.55}, "sites": [["Mo", "2e", 0.1672, 0.25, 0.2102], ["O", "2e", 0.2275, 0.25, 0.4517], ["O", "2e", 0.5961, 0.25, 0.1778], ["O", "2e", 0.9438, 0.25, 0.8674]], "relaxed_in": "r²SCAN+rVV10", "starting_structure": "a calculated one from the Materials Project"}, "ground_state": {"method": "r²SCAN+rVV10", "program": "dft", "energy_above_hull_meV_per_atom": 24, "magnetic_order": "none"}, "notes_on_the_results": {"notes": ["The second strongest line, at 780 cm⁻¹, is 96% as strong as the strongest, so a small error could make them change places.", "The Born charges, as means over directions and each element's atoms, are 6.37 for Mo and −2.12 for O.", "The remaining notes are on the crystal's structure and ground state.", "The crystal lies 24 meV per atom above another structure of this formula, in space group P2_1/c."]}, "run_times": {"this_property": ["r²SCAN+rVV10 finite-difference Γ-point phonons with their ground state (8 atoms, 90 k-points): 1.8 min on 16 vCPUs (Intel Xeon).", "r²SCAN DFPT permittivity and Born charges with their ground state (8 atoms, 90 k-points, 360-point k-mesh for the field's response in a reduced basis): 51 s on 16 vCPUs (AMD EPYC).", "Together these used 42 vCPU-minutes."]}}